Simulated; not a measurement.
{"material": "amorphous Ti₅₄Ta₄₆ oxide", "family": "optical oxide films and glasses", "design": {"base": "Ti", "second": "Ta", "second_percent": 46, "third": null, "third_percent": 0, "fourth": null, "fourth_percent": 0}, "nominal_atomic_percent": {"O": 69.04, "Ta": 14.24, "Ti": 16.72}, "method": "The learned potential PET-MAD-S 1.6 cooled 6 melts of about 98 atoms (starting temperature 3700 to 4300 K) at 82 to 95 K/ps, with its pressure corrected to DFT's, to 45% of their starting temperature, and then to 300 K in a few ps. r²SCAN+rVV10 then relaxed each glass's atoms and volume at 0 K. Springs kept the hot anions from pairing. So fast a quench leaves more disorder than a real glass has, and the composition may really crystallise or unmix. VASP then calculated the cells in r²SCAN+rVV10 at one k-point, without spin. A cell counts as relaxed if no force is over 0.15 eV/Å. A learned potential proposes how the ions follow a strain or a field, and directions in which it slides are pinned. That can leave one cell's modulus a fifth too high. The moduli are Voigt's averages, an upper bound. Neighbours are counted within 1.32 times the cation's usual distance to its three nearest anions, and their means are over the cations. The mean bond length averages each kind of bond's median. The formation energy is from the elements' crystals and molecules, whose runs had their own cutoff and k-meshes, with no correction. The electrons' responses are plain r²SCAN's. The spectrum is of independent electrons on a finer mesh, with the empty bands raised by HSE06's shift. Tauc's line is fitted where α is 30,000 to 200,000 per cm, and no gap is given where it ends well below the cells' lowest transitions. The index is at 633 nm, from ε∞ in a finite field, with that spectrum's dispersion.", "check_against_measurements": {"summary": "Against measurements on dense films and bulk glasses of oxides and oxynitrides, this method's mean error, and its root-mean-square error in a change, were: density 1% low and 5% (45 cases); Young's modulus 18% low and 21% (29 cases); index 1% high and 3% (34 cases); dielectric constant κ 3% low and 37% (76 cases); Tauc gap 13% low and 23% (31 cases, and 1 with no value). Over amorphous materials of all sorts, they were 1% high and 2% for 50 bond lengths, and 1% high and 13% for 53 coordination numbers. No formation energy or thermal conductivity was compared.", "properties": {"density": {"bar": "met", "least_change_taken_as_resolved": "12%"}, "Young's modulus": {"bar": "missed, with an error in a change of 21% (23% among films), against a bar of 11% and 64% for predicting no change", "least_change_taken_as_resolved": "26%"}, "refractive index": {"bar": "missed, with an error in a change of 4.1% among films, against a bar of 3.5% and 19% for predicting no change", "least_change_taken_as_resolved": "7%"}, "dielectric constant κ": {"bar": "missed, with an error in a change of 37% (45% among films), against a bar of 15% and 90% for predicting no change", "least_change_taken_as_resolved": "57%"}, "Tauc gap": {"bar": "missed, with an error in a change of 23%, against a bar of 9% and 39% for predicting no change", "least_change_taken_as_resolved": "26%"}, "mean bond length": {"bar": "missed, with an error in a change of 2.7% among films, against a bar of 2% and 22% for predicting no change", "least_change_taken_as_resolved": "4%"}, "mean coordination number": {"bar": "missed, with an error in a change of 13% (15% among films), against a bar of 10% and 69% for predicting no change", "least_change_taken_as_resolved": "17%"}}}, "density_g_per_cm3": {"mean": 5.966, "standard_error": 0.116, "cells": 6}, "youngs_modulus_gpa": {"mean": 106.619, "standard_error": 8.389, "cells": 6}, "refractive_index": {"mean": 2.25, "standard_error": 0.029, "cells": 4}, "static_dielectric_constant": {"mean": 23.538, "standard_error": 1.097, "cells": 4}, "tauc_gap_ev": {"mean": 4.193, "standard_error": 0.044, "cells": 4}, "mean_coordination": {"mean": 5.601, "standard_error": 0.097, "cells": 6}, "mean_bond_length_angstrom": {"mean": 1.948, "standard_error": 0.012, "cells": 6}, "formation_energy_ev_per_atom": {"mean": -3.151, "standard_error": 0.006, "cells": 6}, "reuss_lower_bound_on_youngs_modulus_gpa": 97.3, "neighbours": {"O": {"Ta": {"number": 1.218, "median_distance_angstrom": 1.977}, "Ti": {"number": 1.294, "median_distance_angstrom": 1.921}}, "Ta": {"O": {"number": 5.917, "median_distance_angstrom": 1.977}}, "Ti": {"O": {"number": 5.333, "median_distance_angstrom": 1.921}}}, "spectrum": {"note": "Near and below the gap it includes the defect states that so fast a quench leaves.", "photon_energy_ev": [3.2, 3.7, 4.2, 4.7, 5.2, 5.7, 6.2, 6.7, 7.2], "epsilon_2": [0.0, 0.0, 0.029, 0.968, 3.458, 5.468, 6.062, 5.87, 5.587]}, "notes_on_the_results": {"remarks": ["HSE06's highest filled and lowest empty levels at Γ, which may be a defect's, lie 4.18, 4.06, 4.22, 4.25 eV apart in the cells. It puts the six levels on each side of the gap 1.17 eV further apart, on average, than r²SCAN does.", "Tauc's line is fitted to the cells' mean r²SCAN spectrum of independent electrons, raised by that much, where α is 30,000 to 200,000 cm⁻¹. α first reaches 10,000 cm⁻¹ at 4.35 eV and 100,000 cm⁻¹ at 4.80 eV.", "The cells' own indices are 2.300, 2.197, 2.199, 2.301, and those cells' mean density is 5.866 g/cm³."]}, "run_times": ["melt and quench on the learned potential PET-MAD-S 1.6 (with VASP's single points, to correct its pressure), 6 runs (97 to 100 atoms): 6,139 to 10,941 s each on 4 vCPUs (AMD EPYC).", "r²SCAN+rVV10 relaxation in VASP, 6 runs (97 to 100 atoms): 467 to 6,680 s each on 16 vCPUs (AMD EPYC, Intel Xeon).", "r²SCAN response to a field in VASP, 4 runs (97 to 100 atoms): 965 to 3,062 s each on 16 vCPUs (AMD EPYC, Intel Xeon).", "r²SCAN+rVV10 force constants in VASP, 4 runs (97 to 100 atoms): 601 to 1,209 s each on 16 vCPUs (AMD EPYC, Intel Xeon).", "r²SCAN+rVV10 elastic constants in VASP, 6 runs (97 to 100 atoms): 786 to 1,702 s each on 16 vCPUs (AMD EPYC, Intel Xeon).", "HSE06 levels in VASP, 4 runs (97 to 100 atoms): 278 to 344 s each on 16 vCPUs (AMD EPYC).", "r²SCAN optical spectrum in VASP, 4 runs (97 to 100 atoms): 575 to 1,080 s each on 16 vCPUs (AMD EPYC, Intel Xeon)."]}